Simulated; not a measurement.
{"formula": "Pt4CuZnAl2", "space_group": "R-3m", "property": "optical response and colour of a metal", "method": {"name": "r²SCAN", "program": "dft", "known_error": "In our tests on 21 metals, its reflectance near 633 nm missed the measured one by 4 percentage points in the median, but by 19 to 28 in copper, TiN and AuAl₂, and in an earlier test by 38 in VN."}, "notes": ["The spectrum is that of independent particles, without local fields or spin–orbit coupling. The free electrons' damping isn't calculated, but taken as 0.1 eV. The transitions between bands are smeared by 0.1 eV, and their lifetimes, which would smooth peaks and dips, are left out.", "A reflectance is a flat surface's at normal incidence, and the colour is that of its mirror reflection in daylight. They and ε are means over polarisations. The film is free-standing and has that mean ε, and the sunlight is AM1.5G. The sphere is far smaller than the wavelength, and a value for a range is a mean over photon energy.", "The lowest plasmon is taken as the first energy at which ε₁ rises through zero with an ε₂ under 2, or under 5 if that zero is sharp. The strongest peak of energy loss can lie far higher. Over 8 eV ε₁ often grazes zero, so the plasmon can be many eV wide, and another zero could have counted. Its energy hasn't been tested against measurement."], "structure": {"cell": {"a": 4.294, "c": 21.062}, "sites": [["Pt", "6c", 0, 0, 0.1255], ["Pt", "6c", 0, 0, 0.3758], ["Cu", "3a", 0, 0, 0], ["Zn", "3b", 0, 0, 0.5], ["Al", "6c", 0, 0, 0.2522]], "relaxed_in": "r²SCAN", "starting_structure": "a calculated one from the Alexandria database"}, "values": {"unscreened_plasma_energy_of_free_electrons_eV": 7.31, "least_unscreened_plasma_energy_over_polarisations_eV": 6.89, "polarisation_of_plasmon_and_onset": "none, as they are those of the mean ε", "lowest_plasmon_eV": 19.79, "interband_onset_eV": null, "reflectance_percent": {"450 nm": 43, "550 nm": 51, "633 nm": 56, "650 nm": 59}, "permittivity_at_633_nm": {"ε1": -5.4, "ε2": 9.8}, "interband_ε2": {"0.5 eV": 41, "0.75 eV": 19, "1 eV": 9.0, "1.25 eV": 7.6, "1.5 eV": 8.5, "2 eV": 9.3, "3 eV": 8.5, "5 eV": 6.0}, "plasmonic_quality_−ε1/ε2_at_633_nm": 0.56, "colour_CIELAB": {"L*": 77, "a*": 1, "b*": 8, "C*": 8}, "sunlight_absorbed_by_an_opaque_piece_percent": 31, "daylight_through_a_10_nm_film_percent": 39, "width_of_hyperbolic_range_eV": 0.0, "absorption_of_a_small_sphere_in_water_um2_per_um3": {"400 to 700 nm": 26, "700 to 1350 nm": 4.7}, "mean_interband_ε2_from_800_to_2500_nm": 14}, "ground_state": {"method": "r²SCAN", "program": "dft", "energy_above_hull_meV_per_atom": 59, "magnetic_order": "none"}, "notes_on_the_results": {"notes": ["The free electrons' plasma energy is 7.31 eV (7.5 across c and 6.9 along c). The mean ε₁ first rises through zero at 3.04 eV, but with an ε₂ of 8.7 that is too damped to count as a plasmon. The lowest zero that is sharp, or has little loss, is the plasmon at 19.79 eV.", "Up to 8 eV, the mean ε₂ of the transitions between bands has a local peak of 10 at 2.2 eV. It is already over 1 at 0.3 eV, the lowest energy that is looked at, so no onset is given. A clear window, in which it stays under 1 just above the plasmon, is looked for only where the plasmon lies under 5 eV.", "The absorption of a small sphere of it in water has no strong, clear peak between 0.5 and 5 eV, but rises to 60 μm² per μm³ by 5 eV. The sphere's plasmon needs ε₁ near −3.5 and a small ε₂.", "From 2.99 eV to 3.08 eV, ε₁ is negative for one polarisation and positive for another. But to count as hyperbolic it has to be larger in size than ε₂ in both, and no such range is 0.05 eV wide. Within that stretch it comes nearest at 3.02 eV, where ε is −0.23 + 8.9i across c and 0.22 + 8.4i along c."]}, "run_times": {"this_property": ["r²SCAN single point with independent-particle optics (8 atoms, 500 k-points, 113 bands, k·p interpolation between the k-points): 80 s on 4 vCPUs (AMD EPYC)."]}}